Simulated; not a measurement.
{"material": "amorphous SiO₂/largely crystalline HfO₂ with an oxide layer of 50% Ge and 50% Y", "family": "dipole layers between amorphous silica and largely crystalline hafnia", "design": {"dopant": "Y", "codopant": "Ge", "share": 50}, "added_cations_1e14_per_cm2": {"Ge": 3.63, "Y": 3.63}, "method": "Learned potentials made this structure. NEP89 quenched the two films, and PET-MAD relaxed them, and then, with every mass set to 25 u, melted the middle of the stack at 5000 K, held it at 3200 K for 4.5 ps, cooled it to 1400 K in 9 ps and then to 100 K, and relaxed it. r²SCAN at 500 eV (PAW, Γ point, dipole correction) then relaxed it for up to 12 steps, towards 0.12 eV/Å. Atoms tagged 0 stayed where the potentials put them, and those tagged 2 moved as one body. The undoped stacks' and crystalline oxides' values were calculated beforehand in the DFT code, with the same PAW files. A threshold shift is the vacuum step of a blank, which is the same stack with a layer of HfO₂, less this stack's.", "check_against_measurements": "This method missed its check: for six elements, differences between mean shifts were 0.32 V off, where 0.25 was allowed and predicting no change gives 0.44. That supports a large change's direction, and not its size. The other quantities are unchecked. No measured shift was compared for Ge. Measured with Y alone, in other stacks: −0.14 V for 0.1 nm of its oxide, and −0.22 V for 0.7 nm (Zheng et al., IEEE Transactions on Electron Devices, 2022).", "limits": "There is no silicon channel, gate metal or fixed charge, and the layer was put at the interface by hand. The potentials have no explicit long-range electrostatics. PET-MAD's energies favour large dipoles more than r²SCAN's do, so it probably exaggerates differences between layers. The slab's free faces can set its gap. The melt's height is fixed by an assumed volume for each oxide, which the added thickness mostly repeats.", "note": "This is one small glass. Its step scatters from glass to glass by 0.6 to 1.2 V, depending on the layer, so only the mean of many is a prediction. A state's shares are as the DFT code divides it among the atoms, and another division would give other shares.", "zero_of_the_shifts": "The blank only adds HfO₂ to HfO₂, which should shift nothing, yet its vacuum step lies 0.26 ± 0.05 V from that of the stack with no layer, for an unknown cause. So the zero of these shifts is unsure by about that much, and those from the blank were mostly more negative than the measured ones. This layer's mean shift is negative from the blank and positive from the stack with no layer, so the calculation doesn't show which way it moves a threshold.", "threshold_shift_of_all_cells_V": {"mean": -0.162, "standard_error": 0.073, "cells": 127, "mean_from_the_stack_with_no_layer": 0.098}, "r2SCAN": {"vacuum_step_hafnia_less_silica_eV": -1.524, "slab_gap_eV": 3.991, "highest_filled_state_shares": {"Si": 0.03, "O": 0.95, "Hf": 0.0, "Y": 0.01, "Ge": 0.0}, "lowest_empty_state_shares": {"Si": 0.01, "O": 0.53, "Hf": 0.32, "Y": 0.08, "Ge": 0.06}, "threshold_shift_V": -0.497, "largest_force_left_eV_per_angstrom": 0.115, "dopants": {"Ge": {"effective_coordination_number": 4.19, "oxygen_bond_angstrom": 1.796, "share_of_its_oxygens_on_Si": 0.33, "share_of_its_oxygens_on_Hf": 0.5}, "Y": {"effective_coordination_number": 4.73, "oxygen_bond_angstrom": 2.255, "share_of_its_oxygens_on_Si": 0.2, "share_of_its_oxygens_on_Hf": 0.67}}, "Si_O_Si_bridges": 43, "oxygens_on_one_Si": 11, "O_O_bonds": 0}, "structure_from_the_learned_potentials": {"cell_angstrom": [10.5, 10.5, 29.0], "elements": "Si O O Si O O Si O O O O O O O O O O O Si Si O Si O O O O Si Si O O Si O O Si Si O Si O Si Si O O O O Si Si O O O O O O O Si Si O O O Si Si Si O O Si O O O Si O O O Si O Hf Hf O Hf O O O Hf O O Hf O O O O O O Hf Hf Hf O O O O Hf O Hf Hf O O Hf Hf O O Hf O Hf Hf O Hf O Hf O Hf O O O O O Hf O O Hf O O O Hf O O O O O O O O O O O Hf O Hf Y Ge O O Ge O Ge O O Y O O O O Y O O O Ge O O Y", "tags": "1101100101110010011011110110010001000101000001111001001000110110100010101112221221122122211212112222111212211222211211112211221211212112212211121111111111111111111111", "positions_angstrom": [[4.994, 9.15, 11.022], [3.481, 6.699, 9.742], [6.627, 9.704, 5.366], [7.919, 2.522, 13.11], [7.343, 6.548, 12.207], [6.718, 4.893, 7.56], [4.509, 2.993, 8.274], [5.868, 2.925, 9.175], [7.6, 8.615, 7.658], [8.986, 2.082, 14.241], [5.616, 4.436, 11.862], [7.75, 10.359, 9.786], [5.556, 5.339, 5.223], [1.045, 4.351, 5.884], [4.105, 9.806, 9.793], [8.348, 3.036, 8.224], [1.243, 9.675, 5.497], [7.52, 4.806, 10.091], [0.378, 5.326, 14.916], [0.204, 8.68, 6.274], [3.491, 8.532, 11.619], [7.388, 0.079, 11.361], [0.285, 10.161, 10.226], [1.186, 7.802, 10.159], [4.457, 6.346, 7.343], [6.377, 2.346, 13.657], [2.562, 7.38, 10.896], [7.862, 9.688, 6.443], [9.864, 2.401, 6.187], [1.261, 4.414, 10.562], [4.021, 10.445, 8.383], [7.293, 3.114, 5.775], [2.915, 6.08, 5.25], [1.018, 2.989, 9.853], [3.371, 5.82, 8.406], [4.822, 3.277, 6.694], [7.117, 3.914, 8.804], [4.779, 7.476, 20.063], [1.555, 5.878, 6.14], [7.099, 4.984, 11.695], [3.652, 4.265, 8.823], [3.831, 10.454, 5.263], [1.917, 5.953, 7.721], [3.85, 1.557, 8.472], [6.113, 4.17, 6.222], [0.77, 0.945, 11.049], [6.218, 8.344, 10.121], [7.331, 8.042, 14.484], [5.731, 0.146, 11.444], [1.891, 1.73, 6.116], [5.171, 9.845, 7.401], [10.277, 2.189, 10.589], [8.015, 0.734, 6.932], [0.844, 2.901, 6.62], [7.114, 7.997, 12.903], [9.223, 9.119, 5.765], [2.683, 10.059, 7.548], [0.941, 3.118, 8.234], [0.062, 8.738, 9.484], [7.598, 8.799, 9.296], [2.395, 0.167, 6.061], [2.246, 6.409, 12.125], [7.895, 9.263, 12.204], [8.362, 2.306, 6.753], [0.983, 0.59, 12.609], [4.749, 7.971, 5.344], [0.517, 7.113, 5.882], [4.431, 6.442, 5.729], [9.051, 8.142, 9.721], [0.293, 8.938, 7.881], [7.991, 1.462, 11.863], [5.069, 9.499, 5.802], [3.888, 3.206, 16.205], [0.768, 2.107, 19.364], [1.126, 8.51, 15.945], [3.669, 9.056, 21.957], [4.786, 7.307, 22.246], [6.151, 0.304, 23.719], [5.088, 9.479, 15.275], [3.668, 5.561, 21.958], [4.784, 0.306, 22.244], [10.166, 7.371, 20.155], [2.469, 9.36, 14.42], [7.45, 9.05, 23.347], [3.669, 2.058, 21.956], [7.641, 7.068, 16.955], [8.919, 5.553, 21.958], [6.196, 2.05, 21.76], [8.594, 0.3, 23.769], [10.387, 10.021, 15.666], [8.881, 7.554, 18.433], [2.201, 9.054, 23.351], [5.856, 5.616, 19.597], [3.345, 3.808, 23.77], [4.055, 6.937, 14.408], [7.886, 9.374, 18.526], [8.594, 3.799, 23.768], [4.784, 3.809, 22.244], [8.599, 7.302, 23.775], [7.446, 2.049, 23.345], [4.147, 0.302, 18.417], [2.092, 6.895, 19.451], [5.084, 3.828, 20.133], [2.198, 2.056, 23.346], [6.792, 8.933, 16.182], [0.902, 3.807, 23.72], [8.921, 9.05, 21.957], [6.348, 8.905, 19.664], [5.504, 1.593, 17.838], [10.038, 7.302, 22.249], [10.034, 3.801, 22.245], [0.95, 9.045, 21.767], [7.449, 5.551, 23.347], [1.704, 3.944, 18.569], [1.016, 8.892, 19.657], [3.35, 7.309, 23.777], [9.342, 1.218, 15.963], [7.592, 0.213, 16.02], [7.968, 2.743, 16.871], [5.275, 9.056, 17.915], [6.197, 9.048, 21.763], [6.157, 7.302, 23.72], [2.02, 2.925, 16.665], [0.064, 2.033, 17.508], [6.152, 3.805, 23.718], [2.198, 5.557, 23.35], [5.186, 0.237, 20.094], [0.946, 2.05, 21.762], [9.705, 5.681, 18.148], [0.653, 5.384, 19.478], [6.197, 5.552, 21.762], [7.338, 7.128, 19.767], [0.947, 5.55, 21.764], [9.497, 4.777, 15.514], [10.181, 3.678, 20.151], [3.345, 0.308, 23.769], [8.918, 2.049, 21.954], [7.223, 4.486, 18.756], [0.907, 7.301, 23.725], [0.903, 0.306, 23.72], [0.145, 0.24, 19.99], [8.021, 4.796, 16.806], [0.179, 8.507, 17.86], [10.035, 0.301, 22.245], [6.005, 2.397, 15.817], [3.508, 7.492, 18.509], [3.801, 0.94, 13.395], [0.424, 6.953, 15.077], [2.2, 0.649, 13.886], [0.469, 4.831, 13.383], [4.176, 8.597, 14.065], [2.532, 1.483, 18.394], [8.131, 4.027, 12.552], [6.615, 2.472, 19.442], [1.685, 4.728, 15.77], [5.509, 8.488, 12.667], [2.954, 3.618, 12.78], [2.795, 7.645, 16.871], [4.674, 2.514, 12.115], [2.081, 1.795, 10.419], [4.566, 6.074, 18.038], [6.239, 4.637, 15.913], [1.783, 4.736, 12.239], [2.886, 9.231, 19.003], [1.57, 1.596, 15.223], [4.102, 5.454, 15.899]]}, "structure_after_r2SCAN": {"cell_angstrom": [10.5, 10.5, 29.0], "elements": "Si O O Si O O Si O O O O O O O O O O O Si Si O Si O O O O Si Si O O Si O O Si Si O Si O Si Si O O O O Si Si O O O O O O O Si Si O O O Si Si Si O O Si O O O Si O O O Si O Hf Hf O Hf O O O Hf O O Hf O O O O O O Hf Hf Hf O O O O Hf O Hf Hf O O Hf Hf O O Hf O Hf Hf O Hf O Hf O Hf O O O O O Hf O O Hf O O O Hf O O O O O O O O O O O Hf O Hf Y Ge O O Ge O Ge O O Y O O O O Y O O O Ge O O Y", "tags": "1101100101110010011011110110010001000101000001111001001000110110100010101112221221122122211212112222111212211222211211112211221211212112212211121111111111111111111111", "positions_angstrom": [[5.001, 9.06, 10.961], [3.416, 6.69, 9.777], [6.627, 9.704, 5.366], [7.784, 2.39, 12.95], [7.378, 6.457, 12.084], [6.718, 4.893, 7.56], [4.509, 2.993, 8.274], [5.865, 2.924, 9.167], [7.6, 8.615, 7.658], [8.766, 1.86, 14.102], [5.558, 4.386, 11.713], [7.69, 10.29, 9.715], [5.556, 5.339, 5.223], [1.045, 4.351, 5.884], [4.047, 9.702, 9.766], [8.348, 3.036, 8.224], [1.243, 9.675, 5.497], [7.558, 4.79, 10.064], [0.06, 4.926, 14.71], [0.204, 8.68, 6.274], [3.399, 8.537, 11.696], [7.349, 0.008, 11.285], [0.113, 10.23, 10.095], [1.144, 7.894, 10.173], [4.457, 6.346, 7.343], [6.215, 2.131, 13.344], [2.467, 7.381, 10.905], [7.862, 9.688, 6.443], [9.864, 2.401, 6.187], [1.506, 4.351, 10.562], [4.021, 10.445, 8.383], [7.293, 3.114, 5.775], [2.915, 6.08, 5.25], [1.067, 2.987, 9.838], [3.371, 5.82, 8.406], [4.822, 3.277, 6.694], [7.117, 3.914, 8.804], [4.305, 6.953, 19.676], [1.555, 5.878, 6.14], [7.059, 4.915, 11.63], [3.652, 4.265, 8.823], [3.831, 10.454, 5.263], [1.917, 5.953, 7.721], [3.85, 1.557, 8.472], [6.113, 4.17, 6.222], [0.661, 0.946, 10.966], [6.179, 8.252, 10.014], [7.235, 7.853, 14.338], [5.698, 0.049, 11.391], [1.891, 1.73, 6.116], [5.171, 9.845, 7.401], [10.276, 2.276, 10.552], [8.015, 0.734, 6.932], [0.844, 2.901, 6.62], [7.083, 7.889, 12.761], [9.223, 9.119, 5.765], [2.683, 10.059, 7.548], [0.941, 3.118, 8.234], [-0.008, 8.754, 9.457], [7.572, 8.73, 9.268], [2.395, 0.167, 6.061], [2.05, 6.446, 12.134], [7.863, 9.196, 12.133], [8.362, 2.306, 6.753], [0.833, 0.494, 12.484], [4.749, 7.971, 5.344], [0.517, 7.113, 5.882], [4.431, 6.442, 5.729], [9.025, 8.083, 9.705], [0.293, 8.938, 7.881], [8.002, 1.398, 11.675], [5.069, 9.499, 5.802], [3.579, 2.738, 15.994], [0.358, 1.617, 19.088], [0.686, 8.173, 15.568], [3.212, 8.534, 21.554], [4.33, 6.785, 21.842], [5.695, -0.218, 23.315], [4.797, 9.323, 14.932], [3.211, 5.039, 21.554], [4.328, -0.216, 21.84], [9.712, 6.863, 19.759], [2.199, 9.128, 14.133], [6.993, 8.528, 22.943], [3.212, 1.536, 21.552], [7.184, 6.496, 16.578], [8.463, 5.031, 21.554], [5.739, 1.528, 21.356], [8.137, -0.222, 23.365], [9.981, 9.694, 15.318], [8.409, 7.001, 18.036], [1.745, 8.532, 22.947], [5.314, 5.108, 19.154], [2.888, 3.286, 23.366], [3.955, 6.733, 14.214], [7.324, 8.834, 18.011], [8.137, 3.276, 23.364], [4.327, 3.287, 21.84], [8.142, 6.78, 23.371], [6.99, 1.527, 22.941], [3.669, -0.218, 18.039], [1.628, 6.419, 18.932], [4.629, 3.314, 19.712], [1.742, 1.534, 22.942], [6.402, 8.593, 15.952], [0.446, 3.285, 23.316], [8.464, 8.528, 21.554], [5.849, 8.369, 19.284], [5.115, 0.973, 17.46], [9.582, 6.78, 21.846], [9.578, 3.279, 21.841], [0.493, 8.523, 21.363], [6.993, 5.029, 22.943], [1.349, 3.455, 18.387], [0.538, 8.4, 19.242], [2.894, 6.787, 23.373], [8.965, 0.839, 15.746], [7.189, -0.125, 15.704], [7.502, 2.258, 16.689], [4.723, 8.456, 17.558], [5.741, 8.526, 21.359], [5.7, 6.78, 23.316], [1.733, 2.568, 16.502], [-0.345, 1.617, 17.251], [5.696, 3.283, 23.314], [1.742, 5.035, 22.946], [4.714, -0.307, 19.705], [0.489, 1.528, 21.358], [9.267, 5.167, 17.789], [0.215, 4.908, 19.132], [5.74, 5.03, 21.358], [6.858, 6.624, 19.367], [0.49, 5.028, 21.36], [9.168, 4.34, 15.221], [9.708, 3.185, 19.771], [2.888, -0.214, 23.365], [8.462, 1.527, 21.55], [6.733, 4.065, 18.337], [0.451, 6.779, 23.321], [0.447, -0.216, 23.316], [-0.36, -0.263, 19.622], [7.593, 4.313, 16.422], [-0.343, 8.062, 17.455], [9.578, -0.221, 21.841], [5.595, 1.757, 15.44], [3.081, 7.078, 18.045], [3.598, 0.998, 13.337], [0.047, 6.554, 14.762], [2.038, 0.421, 13.759], [0.333, 4.466, 13.166], [3.91, 8.361, 13.733], [2.125, 1.022, 18.121], [8.014, 3.923, 12.516], [6.232, 2.009, 18.955], [1.349, 4.363, 15.596], [5.488, 8.281, 12.457], [3.11, 3.909, 13.032], [2.324, 7.525, 16.499], [4.518, 2.514, 11.988], [2.058, 1.734, 10.411], [4.066, 5.619, 17.541], [5.89, 4.067, 15.424], [1.789, 4.731, 12.269], [2.426, 8.782, 18.762], [1.297, 1.204, 15.116], [3.858, 4.891, 15.258]]}, "run_times": ["melt and quench of 2 cells with the learned potential PET-MAD, 64 runs (166 atoms): 2,985 to 5,822 s each on 4 vCPUs (AMD EPYC, Intel Xeon).", "r²SCAN relaxation, 128 runs (166 atoms): 103 to 894 s each on 16 vCPUs (AMD EPYC, Intel Xeon).", "HSE06 single point, 4 runs (166 atoms): 470 to 863 s each on 16 vCPUs (AMD EPYC, Intel Xeon)."]}